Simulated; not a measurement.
{"formula": "LaCo2Si2", "space_group": "I4/mmm", "property": "Bader charges", "method": {"name": "r²SCAN, with Bader's analysis of the density", "program": "our DFT code", "known_error": "In our tests on over 100 crystals, our DFT code's and VASP's mean charges of an element differed by 0.01 e in the median, and by about 0.3 e at most, in perchlorates, where our DFT code's match a calculation with all the electrons."}, "notes": ["A Bader charge is not an oxidation state: in a salt it's usually smaller, and in an alloy it also counts how the atoms share the space.", "Our own script averages the atoms' charges, and gives any maximum of the density on a bond between two like atoms of a non-metal or metalloid to those atoms.", "Electrons between the atoms, as in an electride, count as an atom's unless the density has a maximum there.", "The remaining notes are on the crystal's structure and ground state.", "r²SCAN can give a metal moments that are too large, or that the real one lacks, and can choose the wrong order."], "caution": "The crystal's structure or ground state is in some doubt; see the notes after the results.", "structure": {"cell": {"a": 4.012, "c": 10.074}, "sites": [["La", "2a", 0, 0, 0], ["Co", "4d", 0, 0.5, 0.25], ["Si", "4e", 0, 0, 0.3579]], "relaxed_in": "r²SCAN", "starting_structure": "a calculated one from the Materials Project"}, "values": {"mean_charges_e": {"La": 1.52, "Co": -0.53, "Si": -0.23}, "mean_basin_volumes_Å3": {"La": 20.1, "Co": 14.1, "Si": 16.4}}, "ground_state": {"method": "r²SCAN", "program": "our DFT code", "energy_above_hull_meV_per_atom": 0, "magnetic_order": "antiferromagnetic"}, "notes_on_the_results": {"notes": ["The remaining notes are on the crystal's structure and ground state.", "In its magnetic order, a distortion strains the crystal by up to 1.2%, which is averaged out in the structure that is given."]}, "run_times": {"this_property": ["Our DFT code, r²SCAN single point with Bader charges (10 atoms, 560 k-points, spin-polarised): 20 s on 16 vCPUs (AMD EPYC)."]}}